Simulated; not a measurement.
{"step": "Mo(CH2CHCH2)(Cp)* → Mo(CH2CHCH2)* + (Cp)*", "abbreviations": {"Cp": "cyclopentadienyl, C5H5"}, "face": "Mo(321)", "about": "Part of a network of reactions for the thermal atomic layer deposition of Mo on itself. The slab was cut from the crystal at rev-vdW-DF2's lattice (a = 3.149 Å), and is 8.2 Å thick, with its lowest 45% of atoms held. It has narrow (110) terraces, between close-packed steps. In rev-vdW-DF2's tests of this slab with Cl, CO and an adatom, a finer k-mesh than the energies' moved an energy of adsorption by up to 0.02 eV (0.9%), a wider cell (where the site was the same) by 0.010 eV (0.5%), and more held layers by 0.007 eV (0.4%), where the percentages are of those energies' mean size.", "method": "Plane-wave PAW DFT in our DFT code. rev-vdW-DF2 made the structures and vibrations, from starts that learned potentials proposed, and r²SCAN+rVV10, optB88-vdW and RPBE are single points on those structures. optB88-vdW is close kin to rev-vdW-DF2, so their agreement shows little, and RPBE has no dispersion, so it binds large fragments too weakly. A star marks what is adsorbed. Each fragment is alone in its cell on a clean face, where a film that grows is crowded and rough. Energies are electronic, with no zero-point energy unless they say so. The slab is Mo66, with its lowest 30 atoms held, in a cell of 1.11 nm² by 25 Å, with a dipole correction. Its k-mesh is 2×2 shifted for structures and 3×3 for energies, which are extrapolated from a Gaussian smearing of 0.2 eV. Each energy had a search for lower electronic states. rev-vdW-DF2's also tested for a magnet, and the other methods have spin only where it found one. Wavenumbers are with the slab held still, so by the reduced mass the stretch of a bond to one of its atoms is too low, by up to about half where that atom is much the lighter. Reactants and products are each at their lowest found, and apart, from runs that aren't among those timed here. Atoms count as bonded within 1.22 times the sum of their covalent radii plus 0.1 Å, and hollows of different stacking aren't told apart.", "search": "The learned potential PET-MAD began 32 scans, and refined the lowest, which it also tried at 24 other places. Another learned potential climbed from 32 copies of the lowest tops. A second search began from a low pose of Mo(CH2CHCH2)(Cp)* that DFT had relaxed. DFT tried 3 of the lowest paths, and a lower one may exist. Moves between sites and conformers are taken to be faster than the step. One calculator jumped between all these structures, which is the likely cause of any warning on its trajectory's energy.", "known_errors": ["Against 15 barriers of small molecules on Ru, Rh, Ir and NiAl, derived from measurements (three are those of functionals that match molecular beams, one of them RPBE), the mean absolute error was 0.41 eV (46% of the mean size) in rev-vdW-DF2, 0.50 (55%) in r²SCAN+rVV10, 0.35 (39%) in optB88-vdW and 0.16 (18%) in RPBE. On average rev-vdW-DF2 put the 7 from the gas 0.56 eV (77%) too low, the 5 splittings on the surface 0.29 eV (31%) too low and the 3 recombinations 0.28 eV (22%) too high. In rev-vdW-DF2, 29 differences between them of over 0.2 eV (0.87 on average) were 58% off, and 86% had the right sign. So rev-vdW-DF2 missed our pass mark (0.2 eV and 25%, with differences under 50% off and 85% right in sign). RPBE met it. Trends between faces are barely tested. No measured case had a halogen, a precursor or a large ligand, or was on Mo or a silicide.", "In all 26 whole reactions that were checked against tabulated enthalpies (of metal halides, carbonyls and RuO₄), all four methods put the way from the gaseous precursor to the film too far uphill, by a mean 1.6 to 1.9 eV a molecule (47% to 57% of the mean size). Their spread doesn't show this error, and how it's shared among the steps is unknown.", "A random 162 steps were searched again on PET-MAD alone, about three times as hard and from another seed. In rev-vdW-DF2 its top was over 0.1 eV lower (about 14% of a typical barrier) in 24, and that much higher in 11. Only 10 of the lower ones were converged saddles that lead to the products, and those were at most 0.5 eV lower.", "As a test of the program alone, VASP made r²SCAN+rVV10 single points on the same structures for 1099 steps of smaller fragments without spin. Its barriers differed from our DFT code's by a mean 0.004 eV (0.6% of their mean size), and by at most 0.03."], "outcome": "The top is a saddle that was converged on DFT's forces, with a negative curvature along its mode. DFT relaxations from its two sides gave the structures before and after it. Those could stop at 0.05 eV/Å, so either may be a shelf and no true minimum.", "top_above_the_reactants_eV": {"rev-vdW-DF2": 0.97, "r²SCAN+rVV10": 1.05, "optB88-vdW": 0.78, "RPBE": 0.47, "range": "0.58 eV, 71% of their mean size (0.27 eV without RPBE)"}, "reaction_energy_eV": {"rev-vdW-DF2": -0.23, "r²SCAN+rVV10": -0.28, "optB88-vdW": -0.38, "RPBE": -0.81, "range": "0.58 eV, 136% of their mean size (0.15 eV without RPBE)", "signs": "agree"}, "rates": {"about": "By transition-state theory, at kT/h over the highest in free energy of the top and the two sides, with no tunnelling, diffusion or count of equivalent paths. Where two fragments meet, a constant is per site, and is to be multiplied by both coverages. The adsorbate's atoms vibrate harmonically on a rigid slab, with imaginary modes and those under 50 cm⁻¹ raised to that, which understates the entropy of what is loosely bound.", "°C": [200, 300, 400], "forward": {"rev-vdW-DF2_zero_point_change_to_the_top_eV": 0.04, "rev-vdW-DF2_prefactor_over_the_top_at_300_°C_per_s": "5.4e+13", "log10_rate_constant_per_s": {"rev-vdW-DF2": [2.9, 4.8, 6.2], "r²SCAN+rVV10": [2.1, 4.2, 5.6], "optB88-vdW": [4.9, 6.5, 7.6], "RPBE": [8.3, 9.3, 10.0], "range": [6.2, 5.1, 4.4], "range_without_RPBE": [2.8, 2.3, 2.0]}}, "backward": {"rev-vdW-DF2_zero_point_change_to_the_top_eV": -0.06, "rev-vdW-DF2_prefactor_over_the_top_at_300_°C_per_s": "5.3e+12", "log10_rate_constant_per_s": {"rev-vdW-DF2": [0.5, 2.7, 4.2], "r²SCAN+rVV10": [-0.9, 1.6, 3.3], "optB88-vdW": [0.9, 3.0, 4.5], "RPBE": [-0.2, 2.1, 3.7], "range": [1.8, 1.4, 1.2], "range_without_RPBE": [1.8, 1.4, 1.2]}}}, "in_rev-vdW-DF2": {"apart": {"Mo(CH2CHCH2)(Cp)*": "Mo to 6 Mo; C to 1 Mo (×3); C to 2 Mo; H to 1 Mo (×3); C to 3 Mo (×2)", "Mo(CH2CHCH2)*": "Mo to 6 Mo; C to 2 Mo (×2); C to 1 Mo", "(Cp)*": "C to 1 Mo (×4); C to 2 Mo"}, "along_the_path": {"before": {"eV_against_the_top_on_the_structures_mesh": -0.15, "parting_Mo1–C14_Å": 2.47, "bonded": "Mo to 6 Mo; C to 1 Mo (×5); H to 1 Mo; C to 2 Mo (×2)"}, "top": {"eV_against_the_top_on_the_structures_mesh": 0.0, "parting_Mo1–C14_Å": 3.19, "bonded": "Mo to 6 Mo; C to 1 Mo (×7); H to 1 Mo"}, "after": {"eV_against_the_top_on_the_structures_mesh": -0.06, "parting_Mo1–C14_Å": 4.13, "bonded": "Mo to 6 Mo; C to 1 Mo (×6); H to 1 Mo"}}, "at_the_top": {"bonds_to_the_slab_Å": {"Mo1–Mo(s)": [2.52, 2.52, 2.79, 2.83, 3.01, 3.17], "C2–Mo(s)": [2.44], "C7–Mo(s)": [2.37], "H9–Mo(s)": [2.04], "C10–Mo(s)": [2.69], "C12–Mo(s)": [2.26], "C14–Mo(s)": [2.63], "C16–Mo(s)": [2.58], "C18–Mo(s)": [2.21]}, "own_bonds_Å": {"Mo1–C2": 2.38, "Mo1–C5": 2.19, "C2–C5": 1.45, "Mo1–C7": 2.35, "C5–C7": 1.44, "C7–H9": 1.16, "C10–C12": 1.44, "C12–C14": 1.44, "C14–C16": 1.45, "C10–C18": 1.44, "C16–C18": 1.45}, "bader_charge_e": -1.04, "bader_charges_e": {"Mo1": 0.4, "C2": -0.32, "C5": -0.18, "C7": -0.32, "C10": -0.14, "C12": -0.19, "C14": -0.14, "C16": -0.19, "C18": -0.21}, "work_function_eV": {"clean": 4.45, "with_it": 3.73}, "d_band_centre_of_the_bonded_atoms_when_clean_eV": -0.18, "largest_move_of_a_slab_atom_Å": 0.17, "wavenumbers_cm-1": "17i 76 100 106 112 121 153 180 186 198 199 309 319 367 386 512 539 556 608 633 645 679 711 722 770 771 817 821 892 915 923 953 955 1002 1022 1031 1067 1120 1140 1210 1266 1283 1327 1336 1352 1373 1400 2367 2794 2992 3020 3036 3051 3085 3095 3102 3131", "structure_Å": "Mo1 0.00 0.00 0.83; C2 -0.53 -1.68 2.43; H3 0.27 -2.19 2.98; H4 -1.43 -2.33 2.31; C5 -0.82 -0.32 2.84; H6 -0.25 0.15 3.65; C7 -1.88 0.39 2.18; H8 -2.10 1.40 2.54; H9 -2.88 -0.19 2.11; C10 2.52 4.59 2.34; H11 3.22 5.37 2.61; C12 2.83 3.18 2.32; H13 3.73 2.73 2.74; C14 1.61 2.49 2.03; H15 1.48 1.42 2.25; C16 0.52 3.45 1.95; H17 -0.53 3.20 2.11; C18 1.09 4.75 2.27; H19 0.54 5.59 2.71; Mo(s) -0.79 0.39 -1.52; Mo(s) 1.27 -1.51 -1.44; Mo(s) 0.22 2.79 -0.65; Mo(s) 2.17 0.90 -0.67; Mo(s) -0.69 -2.30 0.08; Mo(s) -2.71 -0.30 0.08; Mo(s) 3.20 3.27 0.09; Mo(s) 1.12 5.14 0.09"}}, "run_times": ["a search for a fragment's poses with the learned potential PET-MAD (85 atoms): 780 s on 16 vCPUs (AMD EPYC).", "a search for a step's saddles with the learned potential PET-MAD, 2 runs (85 atoms): 1,409 to 1,455 s each on 16 vCPUs (AMD EPYC, Intel Xeon).", "rev-vdW-DF2 search for a saddle and its ends in our DFT code, with the learned potential PET-MAD choosing the steps, 4 runs (85 atoms): 281 to 7,945 s each on 16 vCPUs (AMD EPYC, Intel Xeon).", "rev-vdW-DF2 relaxation of a slab in our DFT code (66 atoms): 29 s on 16 vCPUs (AMD EPYC).", "rev-vdW-DF2 single point on a slab in our DFT code, with a search for lower electronic states, 3 runs (66 to 85 atoms): 16 to 1,021 s each on 16 vCPUs (AMD EPYC, Intel Xeon).", "r²SCAN+rVV10 single point on a slab in our DFT code, with a search for lower electronic states, 2 runs (66 to 85 atoms): 117 to 221 s each on 16 vCPUs (AMD EPYC).", "optB88-vdW single point on a slab in our DFT code, with a search for lower electronic states, 2 runs (66 to 85 atoms): 36 to 57 s each on 16 vCPUs (AMD EPYC).", "RPBE single point on a slab in our DFT code, with a search for lower electronic states, 2 runs (66 to 85 atoms): 34 to 45 s each on 16 vCPUs (AMD EPYC).", "searches for saddles and their ends with a learned potential, and not DFT (85 atoms): 46 s on one shared H100.", "rev-vdW-DF2 force constants of an adsorbate by finite differences in our DFT code, 4 runs (85 atoms): 495 to 900 s each on 16 vCPUs (AMD EPYC, Intel Xeon)."]}